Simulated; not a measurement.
{"formula": "Ca3Ni7Pd2", "space_group": "R-3m", "property": "magnetic ground state among collinear orders", "method": {"name": "r²SCAN", "program": "dft", "known_error": "On metals of V to Ni other than oxides and halides in our tests, it told rightly whether a magnet has a net moment or is an antiferromagnet in 82 of 96, made strong magnets' net moments 14% too large on average, and gave moments to 13 of 22 that have no magnetic order. Its competing phases and elements may have used any of our builds. Put on one zero, their energies agreed within 0.13 meV per atom in nine of ten, but about one magnetic run in fifty ended in another state."}, "notes": ["The moments are spins alone, and a site's is that within a sphere whose radius is about 0.4 of its atom's shortest bond.", "A label such as Ca2 counts that element's sites, in the structure's order.", "Moments that are too large can reverse the polarisation's sign, as they do in iron.", "In our tests r²SCAN made most magnetic metals' net moments too large, a few by over half. A weak moment can be several times too large, and even a large one may not be real."], "caution": "Some of these results are doubtful; see the notes after them.", "structure": {"cell": {"a": 5.014, "c": 24.886}, "sites": [["Ca", "3a", 0, 0, 0], ["Ca", "6c", 0, 0, 0.1404], ["Ni", "3b", 0, 0, 0.5], ["Ni", "18h", 0.1658, 0.8342, 0.4188], ["Pd", "6c", 0, 0, 0.3322]], "relaxed_in": "r²SCAN", "starting_structure": "a calculated one from the Open Quantum Materials Database"}, "values": {"magnetic_order": "ferromagnetic", "kind_of_order_is_decided_in_this_method": false, "net_moment_μB_per_formula_unit": 2.79, "magnetisation_T": 0.18, "site_moments_μB": {"Ca2": -0.05, "Ni1": 0.42, "Ni2": 0.48, "Pd": 0.1}, "spin_polarisation_at_fermi_level_percent": -51, "list_of_orders": [{"order": "parallel spins", "energy_meV_per_magnetic_atom": 0}, {"order": "spins opposed in none of the Ni2–Ni2 pairs at 2.52 Å, all at 4.25 Å and none at 4.29 Å", "energy_meV_per_magnetic_atom": 4.1}, {"order": "spins opposed in none of the Ni2–Ni2 pairs at 2.52 Å, all at 4.25 Å and all at 4.29 Å (0.5 μB on only 6/7 of the Ni)", "energy_meV_per_magnetic_atom": 15.4}, {"order": "spins opposed in 2/3 of the Ni2–Ni2 pairs at 2.52 Å, 1/3 at 4.25 Å and none at 4.29 Å (0.2 to 0.5 μB on Ni)", "energy_meV_per_magnetic_atom": 18.4}]}, "ground_state": {"method": "r²SCAN", "program": "dft", "energy_above_hull_meV_per_atom": 63}, "notes_on_the_results": {"notes": ["By their coarse meshes of k-points, the list's energies can be several meV off.", "The polarisation is averaged over about 0.1 eV, and is negative since it favours the minority spin.", "The magnetic order is undecided, since the lowest states are too close to rank with confidence. One of them has opposed spins and no net moment, and the values are for another.", "This is the lowest state found from 20 collinear starts. The list's distances and energies, per Ni, are from rougher runs with fewer k-points, on the structure relaxed from parallel spins. With the two compared states relaxed and with the full k-points, the best other state lies 3.5 meV per Ni higher. The list leaves out further states, from +19.2 up."]}}